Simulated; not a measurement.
{"series": "In in the voids of amorphous conductors", "what_changes": "the host", "about": "These values are gathered from the members' own records, and the series may have further members that aren't given here. A pair of members is compared in the methods that have both. The methods disagree on it if two put it in opposite orders, each by more than any stated margin, and it's otherwise too close to tell if one is within that margin. Signs are counted likewise. A percentage is null where the mean size is within the margin. Agreement between methods doesn't show that they're right.", "quantities": [{"quantity": "the mean solution energy of an extra atom that was put into a void, against its element, in eV", "methods_and_checks": [{"for": ["amorphous Al₆₀Ti₄₀", "amorphous Co₅₀Ta₅₀", "amorphous Co₅₀Zr₅₀", "amorphous Co₅₅W₄₅", "amorphous Cu₅₀Ta₅₀", "amorphous Cu₅₀Zr₅₀", "amorphous Ir₄₅Ta₅₅", "amorphous Ni₅₀Ta₅₀", "amorphous Ni₅₀Zr₅₀", "amorphous Ni₅₅W₄₅", "amorphous Ni₆₀Nb₄₀", "amorphous Ru₅₀Ta₅₀", "amorphous Ru₅₀Ti₅₀", "amorphous Ru₅₀Zr₅₀", "amorphous Ru₇₀Ta₃₀", "amorphous Ti₆₀Ni₄₀"], "about": "Plane-wave PAW DFT, on paths that a learned potential proposed, in cells of 100 to 120 atoms that learned potentials quenched. The other methods are single points on them, and PBEsol's and RPBE's are scaled to their own volumes. This missed its check. In 16 scored cases in glasses of metals alone, the main method's mean barrier was on average 48% from the measured activation energy of diffusion (Hahn et al., 1987; Dörner and Mehrer, 1991; Sharma et al., 1994; Faupel et al., 2003; Rigoni et al., 2024), and too low in all, where our mark was 20%. So these single hops' barriers and rates shouldn't be taken for those of long-range diffusion. Changes between guests in one glass were off by a mean of 0.18 eV, or 65% of their measured size, and 8 of the 8 over 0.3 eV had the right sign. Ag's mean barrier in CuZr was 32% over a doubtful measurement that we had set aside beforehand. No solution energy was checked. Sites differ, so in nitrides and carbides a case's mean solution energy has a standard error of about 0.24 eV (34% of its typical size), and its mean barrier one of 0.23 eV (18%). In other hosts those are 0.16 eV (26%) and 0.18 eV (16%)."}, {"for": ["amorphous Co₂₀Fe₆₀B₂₀", "amorphous Co₆₉W₁₄P₁₇", "amorphous Ni₈₀P₂₀", "amorphous Pd₈₀Si₂₀", "amorphous Ru₇₂B₂₈", "amorphous Ru₈₀P₂₀"], "about": "Plane-wave PAW DFT, on paths that a learned potential proposed, in cells of 100 to 120 atoms that learned potentials quenched. The other methods are single points on them, and PBEsol's and RPBE's are scaled to their own volumes. This missed its check. In 16 scored cases in Pd–Cu–Si and Fe–Ni–B glasses, the main method's mean barrier was on average 58% from the measured activation energy of diffusion (as tabulated by Faupel et al., Rev. Mod. Phys., 2003), and too low in all, where our mark was 25%. So these single hops' barriers and rates shouldn't be taken for those of long-range diffusion. Changes between guests in one glass were off by a mean of 0.84 eV, or 95% of their measured size, and 29 of the 45 over 0.3 eV had the right sign. No solution energy was checked. Sites differ, so in nitrides and carbides a case's mean solution energy has a standard error of about 0.24 eV (34% of its typical size), and its mean barrier one of 0.23 eV (18%). In other hosts those are 0.16 eV (26%) and 0.18 eV (16%)."}, {"for": ["amorphous Hf₄₁Si₁₁N₄₈", "amorphous MoN", "amorphous Mo₂C", "amorphous NbN", "amorphous Ru₃₇Ta₃₇N₂₆", "amorphous Ru₄₆W₂₈N₂₆", "amorphous TaB₂", "amorphous TaC", "amorphous TaN", "amorphous Ta₂N", "amorphous Ta₃₆Si₁₄N₅₀", "amorphous Ta₃₉Al₁₄N₄₇", "amorphous Ta₄N", "amorphous Ta₄N₅", "amorphous Ta₄₀W₃₅Si₂₅", "amorphous Ta₅₀C₂₅N₂₅", "amorphous Ta₅₀N₃₂O₁₈", "amorphous Ta₅₀Si₂₀N₃₀", "amorphous Ta₇₅Si₂₅", "amorphous TiB₂", "amorphous TiN", "amorphous TiSi", "amorphous Ti₃₅Al₁₅N₅₀", "amorphous Ti₃₅Si₂₂N₄₃", "amorphous Ti₃₇Al₂₇C₃₆", "amorphous Ti₃₈B₂₅N₃₇", "amorphous Ti₄₂C₁₇N₄₁", "amorphous Ti₄₂Si₈N₅₀", "amorphous Ti₄₇N₃₃O₂₀", "amorphous VN", "amorphous WN", "amorphous WSi₂", "amorphous W₂C", "amorphous W₂N", "amorphous W₃₉Si₂₃N₃₈", "amorphous W₄N", "amorphous W₅₀Si₂₀N₃₀", "amorphous W₆₄B₂₀N₁₆", "amorphous ZrB₂", "amorphous Zr₄₁Si₁₁N₄₈"], "about": "Plane-wave PAW DFT, on paths that a learned potential proposed, in cells of 100 to 120 atoms that learned potentials quenched. The other methods are single points on them, and PBEsol's and RPBE's are scaled to their own volumes. This missed its check. It rests on three loose measurements of Cu's activation energy, with a mark of 25% on average. The last probably includes the energy of solution, and our mean top over the element is 58% under it. We found no value that we could use for amorphous Ta–N, Ta–Si–N, Ti–Si–N, W–N or a carbide. In 32 scored cases in metallic glasses the same barrier was on average 53% off, and too low in all. So these single hops' barriers and rates shouldn't be taken for those of long-range diffusion. No solution energy was checked. Sites differ, so in nitrides and carbides a case's mean solution energy has a standard error of about 0.24 eV (34% of its typical size), and its mean barrier one of 0.23 eV (18%). In other hosts those are 0.16 eV (26%) and 0.18 eV (16%)."}], "members": [{"member": "amorphous Al₆₀Ti₄₀"}, {"member": "amorphous Co₂₀Fe₆₀B₂₀"}, {"member": "amorphous Co₅₀Ta₅₀"}, {"member": "amorphous Co₅₀Zr₅₀"}, {"member": "amorphous Co₅₅W₄₅"}, {"member": "amorphous Co₆₉W₁₄P₁₇"}, {"member": "amorphous Cu₅₀Ta₅₀", "note": "In 5 of 6 places it took a host atom's site.", "r²SCAN": 0.83, "PBEsol": 0.89, "RPBE": 1.0}, {"member": "amorphous Cu₅₀Zr₅₀", "note": "In 2 of 6 places it took a host atom's site. Its record has doubts on 2 of 6 places.", "r²SCAN": 0.09, "PBEsol": 0.21, "RPBE": 0.32}, {"member": "amorphous Hf₄₁Si₁₁N₄₈", "note": "In 2 of 6 places it took a host atom's site.", "r²SCAN": 1.44, "PBEsol": 1.21, "RPBE": 1.62}, {"member": "amorphous Ir₄₅Ta₅₅", "note": "In 2 of 6 places it took a host atom's site.", "r²SCAN": 1.19, "PBEsol": 1.06, "RPBE": 1.35}, {"member": "amorphous MoN", "note": "In 1 of 6 places it took a host atom's site. Its record has doubts on 3 of 6 places.", "r²SCAN": 1.29, "PBEsol": 0.97, "RPBE": 1.6}, {"member": "amorphous Mo₂C", "note": "In 1 of 6 places it took a host atom's site.", "r²SCAN": 1.93, "RPBE": 2.09}, {"member": "amorphous NbN", "note": "In 3 of 6 places it took a host atom's site. Its record has doubts on 3 of 6 places.", "PBEsol": 1.29, "RPBE": 2.05}, {"member": "amorphous Ni₅₀Ta₅₀", "note": "In 6 of 6 places it took a host atom's site.", "r²SCAN": 1.1, "PBEsol": 1.07, "RPBE": 1.22}, {"member": "amorphous Ni₅₀Zr₅₀", "note": "In 4 of 6 places it took a host atom's site.", "r²SCAN": -0.11, "PBEsol": 0.0, "RPBE": 0.18}, {"member": "amorphous Ni₅₅W₄₅", "note": "In 6 of 6 places it took a host atom's site. Its record has doubts on 1 of 6 places.", "r²SCAN": 0.65, "PBEsol": 0.65, "RPBE": 0.88}, {"member": "amorphous Ni₆₀Nb₄₀", "note": "In 5 of 6 places it took a host atom's site.", "r²SCAN": 1.1, "PBEsol": 1.12, "RPBE": 1.17}, {"member": "amorphous Ni₈₀P₂₀"}, {"member": "amorphous Pd₈₀Si₂₀", "note": "In 2 of 6 places it took a host atom's site.", "r²SCAN": -0.63, "PBEsol": -0.56, "RPBE": -0.46}, {"member": "amorphous Ru₃₇Ta₃₇N₂₆", "note": "In 2 of 6 places it took a host atom's site.", "r²SCAN": 1.69, "PBEsol": 1.38, "RPBE": 1.74}, {"member": "amorphous Ru₄₆W₂₈N₂₆", "note": "In 3 of 6 places it took a host atom's site. Its record has doubts on 3 of 6 places.", "r²SCAN": 0.78, "PBEsol": 0.69, "RPBE": 1.08}, {"member": "amorphous Ru₅₀Ta₅₀", "note": "In 4 of 6 places it took a host atom's site. Its record has doubts on 1 of 6 places.", "r²SCAN": 0.8, "PBEsol": 0.86, "RPBE": 0.99}, {"member": "amorphous Ru₅₀Ti₅₀", "note": "In 3 of 6 places it took a host atom's site. Its record has doubts on 1 of 6 places.", "r²SCAN": 0.15, "PBEsol": 0.09, "RPBE": 0.36}, {"member": "amorphous Ru₅₀Zr₅₀", "note": "In 5 of 6 places it took a host atom's site. Its record has doubts on 2 of 6 places.", "r²SCAN": 0.0, "PBEsol": -0.04, "RPBE": 0.16}, {"member": "amorphous Ru₇₀Ta₃₀", "note": "In 3 of 6 places it took a host atom's site. Its record has doubts on 3 of 6 places.", "r²SCAN": 0.52, "PBEsol": 0.56, "RPBE": 0.72}, {"member": "amorphous Ru₇₂B₂₈", "note": "In 3 of 6 places it took a host atom's site. Its record has doubts on 1 of 6 places.", "PBEsol": 1.48, "RPBE": 1.57}, {"member": "amorphous Ru₈₀P₂₀", "note": "In 3 of 6 places it took a host atom's site. Its record has doubts on 1 of 6 places.", "r²SCAN": 1.31, "PBEsol": 1.29, "RPBE": 1.38}, {"member": "amorphous TaB₂", "note": "In 2 of 6 places it took a host atom's site. Its record has doubts on 2 of 6 places.", "r²SCAN": 3.74, "PBEsol": 3.38, "RPBE": 3.77}, {"member": "amorphous TaC", "note": "Its record has doubts on 3 of 6 places.", "r²SCAN": 1.18, "PBEsol": 0.72, "RPBE": 1.35}, {"member": "amorphous TaN", "note": "Its record has doubts on 2 of 6 places.", "r²SCAN": 2.0, "RPBE": 2.19}, {"member": "amorphous Ta₂N", "note": "In 2 of 6 places it took a host atom's site. Its record has doubts on 2 of 6 places.", "r²SCAN": 1.42, "RPBE": 1.58}, {"member": "amorphous Ta₃₆Si₁₄N₅₀", "note": "Its record has doubts on 6 of 6 places.", "r²SCAN": 1.72, "PBEsol": 1.3, "RPBE": 1.96}, {"member": "amorphous Ta₃₉Al₁₄N₄₇", "note": "Its record has doubts on 1 of 6 places.", "r²SCAN": 2.88, "PBEsol": 2.43, "RPBE": 2.92}, {"member": "amorphous Ta₄N", "r²SCAN": 0.46, "PBEsol": 0.5, "RPBE": 0.73}, {"member": "amorphous Ta₄N₅", "note": "Its record has doubts on 2 of 6 places.", "r²SCAN": 1.85, "PBEsol": 1.47, "RPBE": 2.1}, {"member": "amorphous Ta₄₀W₃₅Si₂₅", "note": "In 3 of 6 places it took a host atom's site. Its record has doubts on 2 of 6 places.", "r²SCAN": 2.08, "PBEsol": 2.0, "RPBE": 2.28}, {"member": "amorphous Ta₅₀C₂₅N₂₅", "note": "Its record has doubts on 1 of 6 places.", "r²SCAN": 2.04, "PBEsol": 1.6, "RPBE": 2.18}, {"member": "amorphous Ta₅₀N₃₂O₁₈", "note": "Its record has doubts on 4 of 6 places.", "PBEsol": 1.44, "RPBE": 2.09}, {"member": "amorphous Ta₅₀Si₂₀N₃₀", "note": "In 3 of 6 places it took a host atom's site. Its record has doubts on 1 of 6 places.", "r²SCAN": 1.53, "PBEsol": 1.49, "RPBE": 1.68}, {"member": "amorphous Ta₇₅Si₂₅", "note": "In 4 of 6 places it took a host atom's site. Its record has doubts on 1 of 6 places.", "PBEsol": 2.46, "RPBE": 2.67}, {"member": "amorphous TiB₂", "note": "In 1 of 6 places it took a host atom's site. Its record has doubts on 3 of 6 places.", "r²SCAN": 1.16, "PBEsol": 0.91, "RPBE": 1.27}, {"member": "amorphous TiN", "note": "3 of 4 places gave a value. Its record has doubts on 1 of 4 places.", "r²SCAN": 1.34}, {"member": "amorphous TiSi", "note": "In 4 of 6 places it took a host atom's site. Its record has doubts on 2 of 6 places.", "PBEsol": 1.25, "RPBE": 1.33}, {"member": "amorphous Ti₃₅Al₁₅N₅₀", "note": "In 2 of 6 places it took a host atom's site. Its record has doubts on 1 of 6 places.", "r²SCAN": 2.41, "PBEsol": 1.99, "RPBE": 2.53}, {"member": "amorphous Ti₃₅Si₂₂N₄₃"}, {"member": "amorphous Ti₃₇Al₂₇C₃₆", "note": "In 3 of 6 places it took a host atom's site. Its record has doubts on 4 of 6 places.", "r²SCAN": 1.25, "PBEsol": 1.11, "RPBE": 1.4}, {"member": "amorphous Ti₃₈B₂₅N₃₇", "note": "In 2 of 6 places it took a host atom's site. Its record has doubts on 1 of 6 places.", "PBEsol": 1.28, "RPBE": 1.98}, {"member": "amorphous Ti₄₂C₁₇N₄₁", "note": "In 1 of 6 places it took a host atom's site. Its record has doubts on 2 of 6 places.", "r²SCAN": 1.18, "PBEsol": 0.81, "RPBE": 1.51}, {"member": "amorphous Ti₄₂Si₈N₅₀"}, {"member": "amorphous Ti₄₇N₃₃O₂₀", "note": "In 1 of 6 places it took a host atom's site. Its record has doubts on 2 of 6 places.", "PBEsol": 1.21, "RPBE": 1.88}, {"member": "amorphous Ti₆₀Ni₄₀"}, {"member": "amorphous VN"}, {"member": "amorphous WN", "note": "Its record has doubts on 3 of 6 places.", "r²SCAN": 1.93, "PBEsol": 1.59, "RPBE": 2.17}, {"member": "amorphous WSi₂", "note": "In 2 of 6 places it took a host atom's site. Its record has doubts on 1 of 6 places.", "r²SCAN": 0.99, "RPBE": 1.17}, {"member": "amorphous W₂C", "note": "In 3 of 6 places it took a host atom's site. Its record has doubts on 2 of 6 places.", "r²SCAN": 2.3, "PBEsol": 2.16, "RPBE": 2.47}, {"member": "amorphous W₂N", "note": "In 1 of 6 places it took a host atom's site. Its record has doubts on 3 of 6 places.", "PBEsol": 0.89, "RPBE": 1.39}, {"member": "amorphous W₃₉Si₂₃N₃₈", "note": "Its record has doubts on 1 of 6 places.", "r²SCAN": 0.76, "PBEsol": 0.5, "RPBE": 1.02}, {"member": "amorphous W₄N", "note": "In 4 of 6 places it took a host atom's site. Its record has doubts on 2 of 6 places.", "r²SCAN": 1.57, "PBEsol": 1.42, "RPBE": 1.74}, {"member": "amorphous W₅₀Si₂₀N₃₀", "note": "In 3 of 6 places it took a host atom's site. Its record has doubts on 3 of 6 places.", "r²SCAN": 1.04, "PBEsol": 0.93, "RPBE": 1.26}, {"member": "amorphous W₆₄B₂₀N₁₆", "note": "In 3 of 6 places it took a host atom's site. Its record has doubts on 1 of 6 places.", "RPBE": 1.93}, {"member": "amorphous ZrB₂", "note": "In 2 of 6 places it took a host atom's site. Its record has doubts on 1 of 6 places.", "r²SCAN": 1.91, "PBEsol": 1.78, "RPBE": 2.1}, {"member": "amorphous Zr₄₁Si₁₁N₄₈", "note": "In 1 of 6 places it took a host atom's site. Its record has doubts on 2 of 6 places.", "r²SCAN": 1.46, "PBEsol": 1.19}]}, {"quantity": "the mean barrier of the lowest single hop that was found from where it came to rest, in eV", "methods_and_checks": [{"for": ["amorphous Al₆₀Ti₄₀", "amorphous Co₅₀Ta₅₀", "amorphous Co₅₀Zr₅₀", "amorphous Co₅₅W₄₅", "amorphous Cu₅₀Ta₅₀", "amorphous Cu₅₀Zr₅₀", "amorphous Ir₄₅Ta₅₅", "amorphous Ni₅₀Ta₅₀", "amorphous Ni₅₀Zr₅₀", "amorphous Ni₅₅W₄₅", "amorphous Ni₆₀Nb₄₀", "amorphous Ru₅₀Ta₅₀", "amorphous Ru₅₀Ti₅₀", "amorphous Ru₅₀Zr₅₀", "amorphous Ru₇₀Ta₃₀", "amorphous Ti₆₀Ni₄₀"], "about": "Plane-wave PAW DFT, on paths that a learned potential proposed, in cells of 100 to 120 atoms that learned potentials quenched. The other methods are single points on them, and PBEsol's and RPBE's are scaled to their own volumes. This missed its check. In 16 scored cases in glasses of metals alone, the main method's mean barrier was on average 48% from the measured activation energy of diffusion (Hahn et al., 1987; Dörner and Mehrer, 1991; Sharma et al., 1994; Faupel et al., 2003; Rigoni et al., 2024), and too low in all, where our mark was 20%. So these single hops' barriers and rates shouldn't be taken for those of long-range diffusion. Changes between guests in one glass were off by a mean of 0.18 eV, or 65% of their measured size, and 8 of the 8 over 0.3 eV had the right sign. Ag's mean barrier in CuZr was 32% over a doubtful measurement that we had set aside beforehand. No solution energy was checked. Sites differ, so in nitrides and carbides a case's mean solution energy has a standard error of about 0.24 eV (34% of its typical size), and its mean barrier one of 0.23 eV (18%). In other hosts those are 0.16 eV (26%) and 0.18 eV (16%)."}, {"for": ["amorphous Co₂₀Fe₆₀B₂₀", "amorphous Co₆₉W₁₄P₁₇", "amorphous Ni₈₀P₂₀", "amorphous Pd₈₀Si₂₀", "amorphous Ru₇₂B₂₈", "amorphous Ru₈₀P₂₀"], "about": "Plane-wave PAW DFT, on paths that a learned potential proposed, in cells of 100 to 120 atoms that learned potentials quenched. The other methods are single points on them, and PBEsol's and RPBE's are scaled to their own volumes. This missed its check. In 16 scored cases in Pd–Cu–Si and Fe–Ni–B glasses, the main method's mean barrier was on average 58% from the measured activation energy of diffusion (as tabulated by Faupel et al., Rev. Mod. Phys., 2003), and too low in all, where our mark was 25%. So these single hops' barriers and rates shouldn't be taken for those of long-range diffusion. Changes between guests in one glass were off by a mean of 0.84 eV, or 95% of their measured size, and 29 of the 45 over 0.3 eV had the right sign. No solution energy was checked. Sites differ, so in nitrides and carbides a case's mean solution energy has a standard error of about 0.24 eV (34% of its typical size), and its mean barrier one of 0.23 eV (18%). In other hosts those are 0.16 eV (26%) and 0.18 eV (16%)."}, {"for": ["amorphous Hf₄₁Si₁₁N₄₈", "amorphous MoN", "amorphous Mo₂C", "amorphous NbN", "amorphous Ru₃₇Ta₃₇N₂₆", "amorphous Ru₄₆W₂₈N₂₆", "amorphous TaB₂", "amorphous TaC", "amorphous TaN", "amorphous Ta₂N", "amorphous Ta₃₆Si₁₄N₅₀", "amorphous Ta₃₉Al₁₄N₄₇", "amorphous Ta₄N", "amorphous Ta₄N₅", "amorphous Ta₄₀W₃₅Si₂₅", "amorphous Ta₅₀C₂₅N₂₅", "amorphous Ta₅₀N₃₂O₁₈", "amorphous Ta₅₀Si₂₀N₃₀", "amorphous Ta₇₅Si₂₅", "amorphous TiB₂", "amorphous TiN", "amorphous TiSi", "amorphous Ti₃₅Al₁₅N₅₀", "amorphous Ti₃₅Si₂₂N₄₃", "amorphous Ti₃₇Al₂₇C₃₆", "amorphous Ti₃₈B₂₅N₃₇", "amorphous Ti₄₂C₁₇N₄₁", "amorphous Ti₄₂Si₈N₅₀", "amorphous Ti₄₇N₃₃O₂₀", "amorphous VN", "amorphous WN", "amorphous WSi₂", "amorphous W₂C", "amorphous W₂N", "amorphous W₃₉Si₂₃N₃₈", "amorphous W₄N", "amorphous W₅₀Si₂₀N₃₀", "amorphous W₆₄B₂₀N₁₆", "amorphous ZrB₂", "amorphous Zr₄₁Si₁₁N₄₈"], "about": "Plane-wave PAW DFT, on paths that a learned potential proposed, in cells of 100 to 120 atoms that learned potentials quenched. The other methods are single points on them, and PBEsol's and RPBE's are scaled to their own volumes. This missed its check. It rests on three loose measurements of Cu's activation energy, with a mark of 25% on average. The last probably includes the energy of solution, and our mean top over the element is 58% under it. We found no value that we could use for amorphous Ta–N, Ta–Si–N, Ti–Si–N, W–N or a carbide. In 32 scored cases in metallic glasses the same barrier was on average 53% off, and too low in all. So these single hops' barriers and rates shouldn't be taken for those of long-range diffusion. No solution energy was checked. Sites differ, so in nitrides and carbides a case's mean solution energy has a standard error of about 0.24 eV (34% of its typical size), and its mean barrier one of 0.23 eV (18%). In other hosts those are 0.16 eV (26%) and 0.18 eV (16%)."}], "members": [{"member": "amorphous Al₆₀Ti₄₀"}, {"member": "amorphous Co₂₀Fe₆₀B₂₀"}, {"member": "amorphous Co₅₀Ta₅₀"}, {"member": "amorphous Co₅₀Zr₅₀"}, {"member": "amorphous Co₅₅W₄₅"}, {"member": "amorphous Co₆₉W₁₄P₁₇"}, {"member": "amorphous Cu₅₀Ta₅₀", "note": "In 5 of 6 places it took a host atom's site.", "r²SCAN": 1.11, "RPBE": 0.99}, {"member": "amorphous Cu₅₀Zr₅₀", "note": "In 2 of 6 places it took a host atom's site. Its record has doubts on 2 of 6 places.", "r²SCAN": 0.85, "PBEsol": 0.73, "RPBE": 0.72}, {"member": "amorphous Hf₄₁Si₁₁N₄₈", "note": "In 2 of 6 places it took a host atom's site.", "r²SCAN": 1.8, "PBEsol": 1.73, "RPBE": 1.6}, {"member": "amorphous Ir₄₅Ta₅₅", "note": "In 2 of 6 places it took a host atom's site.", "r²SCAN": 1.65, "PBEsol": 1.55, "RPBE": 1.49}, {"member": "amorphous MoN", "note": "In 1 of 6 places it took a host atom's site. Its record has doubts on 3 of 6 places.", "r²SCAN": 1.96, "PBEsol": 2.04, "RPBE": 1.82}, {"member": "amorphous Mo₂C", "note": "In 1 of 6 places it took a host atom's site.", "r²SCAN": 2.09, "PBEsol": 2.08, "RPBE": 2.02}, {"member": "amorphous NbN", "note": "In 3 of 6 places it took a host atom's site. Its record has doubts on 3 of 6 places.", "PBEsol": 2.26, "RPBE": 2.03}, {"member": "amorphous Ni₅₀Ta₅₀", "note": "In 6 of 6 places it took a host atom's site.", "PBEsol": 1.82}, {"member": "amorphous Ni₅₀Zr₅₀", "note": "In 4 of 6 places it took a host atom's site.", "r²SCAN": 1.16, "PBEsol": 1.14, "RPBE": 1.07}, {"member": "amorphous Ni₅₅W₄₅", "note": "In 6 of 6 places it took a host atom's site. Its record has doubts on 1 of 6 places.", "r²SCAN": 2.27, "PBEsol": 2.29, "RPBE": 2.04}, {"member": "amorphous Ni₆₀Nb₄₀", "note": "In 5 of 6 places it took a host atom's site.", "r²SCAN": 1.47, "PBEsol": 1.48, "RPBE": 1.35}, {"member": "amorphous Ni₈₀P₂₀"}, {"member": "amorphous Pd₈₀Si₂₀", "note": "In 2 of 6 places it took a host atom's site.", "r²SCAN": 0.93, "PBEsol": 1.05, "RPBE": 0.81}, {"member": "amorphous Ru₃₇Ta₃₇N₂₆", "note": "In 2 of 6 places it took a host atom's site.", "r²SCAN": 2.05, "PBEsol": 2.0, "RPBE": 1.93}, {"member": "amorphous Ru₄₆W₂₈N₂₆", "note": "In 3 of 6 places it took a host atom's site. Its record has doubts on 3 of 6 places.", "r²SCAN": 2.19, "PBEsol": 2.33, "RPBE": 1.97}, {"member": "amorphous Ru₅₀Ta₅₀", "note": "In 4 of 6 places it took a host atom's site. Its record has doubts on 1 of 6 places.", "r²SCAN": 1.75, "PBEsol": 1.74, "RPBE": 1.61}, {"member": "amorphous Ru₅₀Ti₅₀", "note": "In 3 of 6 places it took a host atom's site. Its record has doubts on 1 of 6 places.", "r²SCAN": 1.12, "PBEsol": 1.14, "RPBE": 1.02}, {"member": "amorphous Ru₅₀Zr₅₀", "note": "In 5 of 6 places it took a host atom's site. Its record has doubts on 2 of 6 places.", "PBEsol": 1.75, "RPBE": 1.56}, {"member": "amorphous Ru₇₀Ta₃₀", "note": "In 3 of 6 places it took a host atom's site. Its record has doubts on 3 of 6 places.", "r²SCAN": 1.83, "PBEsol": 1.83, "RPBE": 1.67}, {"member": "amorphous Ru₇₂B₂₈", "note": "In 3 of 6 places it took a host atom's site. Its record has doubts on 1 of 6 places.", "r²SCAN": 1.99, "PBEsol": 2.22, "RPBE": 1.9}, {"member": "amorphous Ru₈₀P₂₀", "note": "In 3 of 6 places it took a host atom's site. Its record has doubts on 1 of 6 places.", "r²SCAN": 1.48, "PBEsol": 1.57, "RPBE": 1.36}, {"member": "amorphous TaB₂", "note": "In 2 of 6 places it took a host atom's site. Its record has doubts on 2 of 6 places.", "r²SCAN": 2.13, "RPBE": 2.01}, {"member": "amorphous TaC", "note": "Its record has doubts on 3 of 6 places.", "r²SCAN": 1.78, "PBEsol": 1.7, "RPBE": 1.61}, {"member": "amorphous TaN", "note": "5 of 6 places gave a value. Its record has doubts on 2 of 6 places.", "r²SCAN": 3.36, "PBEsol": 3.51, "RPBE": 3.06}, {"member": "amorphous Ta₂N", "note": "In 2 of 6 places it took a host atom's site. Its record has doubts on 2 of 6 places.", "r²SCAN": 1.95, "PBEsol": 1.91, "RPBE": 1.79}, {"member": "amorphous Ta₃₆Si₁₄N₅₀", "note": "Its record has doubts on 6 of 6 places.", "r²SCAN": 1.92, "PBEsol": 1.9}, {"member": "amorphous Ta₃₉Al₁₄N₄₇", "note": "Its record has doubts on 1 of 6 places.", "r²SCAN": 1.88, "PBEsol": 1.9, "RPBE": 1.71}, {"member": "amorphous Ta₄N", "r²SCAN": 2.22, "PBEsol": 2.14, "RPBE": 2.07}, {"member": "amorphous Ta₄N₅", "note": "Its record has doubts on 2 of 6 places.", "r²SCAN": 1.71, "PBEsol": 1.54, "RPBE": 1.55}, {"member": "amorphous Ta₄₀W₃₅Si₂₅", "note": "In 3 of 6 places it took a host atom's site. Its record has doubts on 2 of 6 places.", "PBEsol": 1.56, "RPBE": 1.45}, {"member": "amorphous Ta₅₀C₂₅N₂₅", "note": "Its record has doubts on 1 of 6 places.", "r²SCAN": 2.44, "PBEsol": 2.43, "RPBE": 2.25}, {"member": "amorphous Ta₅₀N₃₂O₁₈", "note": "Its record has doubts on 4 of 6 places.", "PBEsol": 2.03, "RPBE": 1.92}, {"member": "amorphous Ta₅₀Si₂₀N₃₀", "note": "In 3 of 6 places it took a host atom's site. Its record has doubts on 1 of 6 places.", "r²SCAN": 1.92, "PBEsol": 1.96, "RPBE": 1.78}, {"member": "amorphous Ta₇₅Si₂₅", "note": "In 4 of 6 places it took a host atom's site. Its record has doubts on 1 of 6 places.", "PBEsol": 1.18, "RPBE": 1.12}, {"member": "amorphous TiB₂", "note": "In 1 of 6 places it took a host atom's site. Its record has doubts on 3 of 6 places.", "r²SCAN": 3.4, "PBEsol": 3.46, "RPBE": 3.26}, {"member": "amorphous TiN", "note": "3 of 4 places gave a value. Its record has doubts on 1 of 4 places.", "r²SCAN": 2.34, "PBEsol": 2.34, "RPBE": 2.03}, {"member": "amorphous TiSi", "note": "In 4 of 6 places it took a host atom's site. Its record has doubts on 2 of 6 places.", "r²SCAN": 1.85, "PBEsol": 1.91, "RPBE": 1.71}, {"member": "amorphous Ti₃₅Al₁₅N₅₀", "note": "In 2 of 6 places it took a host atom's site. Its record has doubts on 1 of 6 places.", "r²SCAN": 1.4, "PBEsol": 1.31, "RPBE": 1.31}, {"member": "amorphous Ti₃₅Si₂₂N₄₃"}, {"member": "amorphous Ti₃₇Al₂₇C₃₆", "note": "In 3 of 6 places it took a host atom's site. Its record has doubts on 4 of 6 places.", "r²SCAN": 1.27, "PBEsol": 1.26, "RPBE": 1.18}, {"member": "amorphous Ti₃₈B₂₅N₃₇", "note": "In 2 of 6 places it took a host atom's site. Its record has doubts on 1 of 6 places.", "r²SCAN": 1.7, "RPBE": 1.56}, {"member": "amorphous Ti₄₂C₁₇N₄₁", "note": "In 1 of 6 places it took a host atom's site. Its record has doubts on 2 of 6 places.", "r²SCAN": 1.08, "PBEsol": 1.03, "RPBE": 0.99}, {"member": "amorphous Ti₄₂Si₈N₅₀", "r²SCAN": 2.36, "PBEsol": 2.24, "RPBE": 2.15}, {"member": "amorphous Ti₄₇N₃₃O₂₀", "note": "In 1 of 6 places it took a host atom's site. Its record has doubts on 2 of 6 places.", "r²SCAN": 1.74, "PBEsol": 1.65, "RPBE": 1.51}, {"member": "amorphous Ti₆₀Ni₄₀"}, {"member": "amorphous VN"}, {"member": "amorphous WN", "note": "Its record has doubts on 3 of 6 places.", "r²SCAN": 1.78, "PBEsol": 1.77}, {"member": "amorphous WSi₂", "note": "In 2 of 6 places it took a host atom's site. Its record has doubts on 1 of 6 places.", "r²SCAN": 0.97, "PBEsol": 0.87, "RPBE": 0.85}, {"member": "amorphous W₂C", "note": "5 of 6 places gave a value. In 3 of 6 places it took a host atom's site. Its record has doubts on 2 of 6 places.", "r²SCAN": 2.54, "RPBE": 2.41}, {"member": "amorphous W₂N", "note": "In 1 of 6 places it took a host atom's site. Its record has doubts on 3 of 6 places.", "r²SCAN": 2.75, "PBEsol": 2.72, "RPBE": 2.53}, {"member": "amorphous W₃₉Si₂₃N₃₈", "note": "Its record has doubts on 1 of 6 places.", "PBEsol": 2.55, "RPBE": 2.33}, {"member": "amorphous W₄N", "note": "In 4 of 6 places it took a host atom's site. Its record has doubts on 2 of 6 places.", "PBEsol": 2.48, "RPBE": 2.4}, {"member": "amorphous W₅₀Si₂₀N₃₀", "note": "In 3 of 6 places it took a host atom's site. Its record has doubts on 3 of 6 places.", "r²SCAN": 2.07, "PBEsol": 2.09, "RPBE": 1.88}, {"member": "amorphous W₆₄B₂₀N₁₆", "note": "In 3 of 6 places it took a host atom's site. Its record has doubts on 1 of 6 places.", "r²SCAN": 2.66, "PBEsol": 2.7, "RPBE": 2.47}, {"member": "amorphous ZrB₂", "note": "In 2 of 6 places it took a host atom's site. Its record has doubts on 1 of 6 places.", "r²SCAN": 2.91, "PBEsol": 3.1, "RPBE": 2.78}, {"member": "amorphous Zr₄₁Si₁₁N₄₈", "note": "In 1 of 6 places it took a host atom's site. Its record has doubts on 2 of 6 places.", "PBEsol": 0.8, "RPBE": 0.84}]}, {"quantity": "the mean energy at that hop's top, against the guest's element, in eV", "methods_and_checks": [{"for": ["amorphous Al₆₀Ti₄₀", "amorphous Co₅₀Ta₅₀", "amorphous Co₅₀Zr₅₀", "amorphous Co₅₅W₄₅", "amorphous Cu₅₀Ta₅₀", "amorphous Cu₅₀Zr₅₀", "amorphous Ir₄₅Ta₅₅", "amorphous Ni₅₀Ta₅₀", "amorphous Ni₅₀Zr₅₀", "amorphous Ni₅₅W₄₅", "amorphous Ni₆₀Nb₄₀", "amorphous Ru₅₀Ta₅₀", "amorphous Ru₅₀Ti₅₀", "amorphous Ru₅₀Zr₅₀", "amorphous Ru₇₀Ta₃₀", "amorphous Ti₆₀Ni₄₀"], "about": "Plane-wave PAW DFT, on paths that a learned potential proposed, in cells of 100 to 120 atoms that learned potentials quenched. The other methods are single points on them, and PBEsol's and RPBE's are scaled to their own volumes. This missed its check. In 16 scored cases in glasses of metals alone, the main method's mean barrier was on average 48% from the measured activation energy of diffusion (Hahn et al., 1987; Dörner and Mehrer, 1991; Sharma et al., 1994; Faupel et al., 2003; Rigoni et al., 2024), and too low in all, where our mark was 20%. So these single hops' barriers and rates shouldn't be taken for those of long-range diffusion. Changes between guests in one glass were off by a mean of 0.18 eV, or 65% of their measured size, and 8 of the 8 over 0.3 eV had the right sign. Ag's mean barrier in CuZr was 32% over a doubtful measurement that we had set aside beforehand. No solution energy was checked. Sites differ, so in nitrides and carbides a case's mean solution energy has a standard error of about 0.24 eV (34% of its typical size), and its mean barrier one of 0.23 eV (18%). In other hosts those are 0.16 eV (26%) and 0.18 eV (16%)."}, {"for": ["amorphous Co₂₀Fe₆₀B₂₀", "amorphous Co₆₉W₁₄P₁₇", "amorphous Ni₈₀P₂₀", "amorphous Pd₈₀Si₂₀", "amorphous Ru₇₂B₂₈", "amorphous Ru₈₀P₂₀"], "about": "Plane-wave PAW DFT, on paths that a learned potential proposed, in cells of 100 to 120 atoms that learned potentials quenched. The other methods are single points on them, and PBEsol's and RPBE's are scaled to their own volumes. This missed its check. In 16 scored cases in Pd–Cu–Si and Fe–Ni–B glasses, the main method's mean barrier was on average 58% from the measured activation energy of diffusion (as tabulated by Faupel et al., Rev. Mod. Phys., 2003), and too low in all, where our mark was 25%. So these single hops' barriers and rates shouldn't be taken for those of long-range diffusion. Changes between guests in one glass were off by a mean of 0.84 eV, or 95% of their measured size, and 29 of the 45 over 0.3 eV had the right sign. No solution energy was checked. Sites differ, so in nitrides and carbides a case's mean solution energy has a standard error of about 0.24 eV (34% of its typical size), and its mean barrier one of 0.23 eV (18%). In other hosts those are 0.16 eV (26%) and 0.18 eV (16%)."}, {"for": ["amorphous Hf₄₁Si₁₁N₄₈", "amorphous MoN", "amorphous Mo₂C", "amorphous NbN", "amorphous Ru₃₇Ta₃₇N₂₆", "amorphous Ru₄₆W₂₈N₂₆", "amorphous TaB₂", "amorphous TaC", "amorphous TaN", "amorphous Ta₂N", "amorphous Ta₃₆Si₁₄N₅₀", "amorphous Ta₃₉Al₁₄N₄₇", "amorphous Ta₄N", "amorphous Ta₄N₅", "amorphous Ta₄₀W₃₅Si₂₅", "amorphous Ta₅₀C₂₅N₂₅", "amorphous Ta₅₀N₃₂O₁₈", "amorphous Ta₅₀Si₂₀N₃₀", "amorphous Ta₇₅Si₂₅", "amorphous TiB₂", "amorphous TiN", "amorphous TiSi", "amorphous Ti₃₅Al₁₅N₅₀", "amorphous Ti₃₅Si₂₂N₄₃", "amorphous Ti₃₇Al₂₇C₃₆", "amorphous Ti₃₈B₂₅N₃₇", "amorphous Ti₄₂C₁₇N₄₁", "amorphous Ti₄₂Si₈N₅₀", "amorphous Ti₄₇N₃₃O₂₀", "amorphous VN", "amorphous WN", "amorphous WSi₂", "amorphous W₂C", "amorphous W₂N", "amorphous W₃₉Si₂₃N₃₈", "amorphous W₄N", "amorphous W₅₀Si₂₀N₃₀", "amorphous W₆₄B₂₀N₁₆", "amorphous ZrB₂", "amorphous Zr₄₁Si₁₁N₄₈"], "about": "Plane-wave PAW DFT, on paths that a learned potential proposed, in cells of 100 to 120 atoms that learned potentials quenched. The other methods are single points on them, and PBEsol's and RPBE's are scaled to their own volumes. This missed its check. It rests on three loose measurements of Cu's activation energy, with a mark of 25% on average. The last probably includes the energy of solution, and our mean top over the element is 58% under it. We found no value that we could use for amorphous Ta–N, Ta–Si–N, Ti–Si–N, W–N or a carbide. In 32 scored cases in metallic glasses the same barrier was on average 53% off, and too low in all. So these single hops' barriers and rates shouldn't be taken for those of long-range diffusion. No solution energy was checked. Sites differ, so in nitrides and carbides a case's mean solution energy has a standard error of about 0.24 eV (34% of its typical size), and its mean barrier one of 0.23 eV (18%). In other hosts those are 0.16 eV (26%) and 0.18 eV (16%)."}]}]}